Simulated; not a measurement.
{"formula": "Ca2Ir3CuSn4", "space_group": "P-4m2", "property": "plasma frequency and Fermi velocity", "method": {"name": "r²SCAN", "program": "The DFT code and BoltzTraP2 26.3.1", "known_error": "In our tests on 28 metals, its plasma frequencies missed the measured ones by 13% in the median and were mostly too high, most of all in the magnets Fe and FeSn, at 1.7 and 2.6 times the measured."}, "notes": ["BoltzTraP2 interpolated the bands from 616 irreducible k-points. The sums over the Fermi surface are at 300 K, without spin–orbit coupling. The plasma frequency is Drude's, unscreened. All electrons are taken to have one mean free path λ, which isn't calculated. Correlations that make electrons heavier are left out."], "structure": {"cell": {"a": 4.448, "c": 10.874}, "sites": [["Ca", "2g", 0, 0.5, 0.2465], ["Ir", "1a", 0, 0, 0], ["Ir", "2g", 0, 0.5, 0.6335], ["Cu", "1b", 0.5, 0.5, 0], ["Sn", "1c", 0.5, 0.5, 0.5], ["Sn", "1d", 0, 0, 0.5], ["Sn", "2g", 0, 0.5, 0.8721]], "relaxed_in": "r²SCAN", "starting_structure": "a calculated one from the Alexandria database"}, "values": {"plasma_frequency_eV": 3.98, "rms_fermi_velocity_1e5_m_per_s": 4.81, "resistivity_times_mean_free_path_1e-16_ohm_m2": 15.8, "lowest_plasma_frequency_eV": 2.8, "highest_plasma_frequency_eV": 4.46, "resistivity_times_mean_free_path_along_best_axis_1e-16_ohm_m2": 13.0, "resistivity_times_mean_free_path_along_worst_axis_1e-16_ohm_m2": 28.2}, "ground_state": {"method": "r²SCAN", "program": "dft", "energy_above_hull_meV_per_atom": 87, "magnetic_order": "none"}, "notes_on_the_results": {"notes": ["The plasma frequency is 4.46 eV in the ab plane and 2.80 along c, with a root mean square of 3.98. On their own k-mesh, these sums have 0.56 states per eV and atom at the Fermi level.", "The resistivity times λ is 13.0 × 10⁻¹⁶ Ω m² in the ab plane and 28.2 along c, with a harmonic mean of 15.8."]}, "run_times": {"this_property": ["r²SCAN single point with band energies (10 atoms, 200 k-points, bands at 50 k-points): 42 s on 4 vCPUs (Intel Xeon).", "r²SCAN single point with band energies, 6 runs (10 atoms, 200 k-points): from 12 s (bands at 105 k-points) to 59 s (bands at 320 k-points) on 16 vCPUs, summing to 3.5 min.", "BoltzTraP2, band interpolation and Boltzmann transport, 4 runs (10 atoms, 8 bands): from 4 s (50 irreducible k-points) to 13 s (616 irreducible k-points) on 4 vCPUs (Intel Xeon), summing to 26 s.", "Together these used 60 vCPU-minutes."]}}